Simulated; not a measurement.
{"series": "XPS shifts: pairs of H in oxygen vacancies in amorphous In–Ga–Zn oxide (In:Ga:Zn = 1:3:2)", "what_changes": "the site", "about": "These values are gathered from the members' own records, and the series may have further members that aren't given here. A pair of members is compared in the methods that have both. The methods disagree on it if two put it in opposite orders, each by more than any stated margin, and it's otherwise too close to tell if one is within that margin. Signs are counted likewise. A percentage is null where the mean size is within the margin. Agreement between methods doesn't show that they're right.", "quantities": [{"quantity": "the change from the perfect film in the mean initial-state shift of the O within 4 Å of the defect at charge 0, in eV", "methods_and_checks": ["Plane-wave PAW DFT in VASP 6.6.1, with the potentials In_d, Ga_d_GW, Zn, O and H, at 450 eV, in a periodic amorphous cell of about 72 metal atoms, made self-consistent at the one k-point (¼, ¼, ¼). Each run begins with a rough one in PBEsol, which in a charged cell gives a BRMIX warning, as it starts from neutral atoms. Every run is a single point at a structure that r²SCAN relaxed in our DFT code, in a cell that a learned potential had quenched. A defect's structure is a minimum from a search about one site. It needn't be the lowest there, nor its charge the stable one. The cell has one defect for about 100 O, and a uniform background cancels any charge. Its O are matched to the perfect film's by the least movement, which also names any vacant site, and a distance from the defect is from the nearest of that site and its H. r²SCAN and LAK are meta-GGAs, and HSE06 is a screened hybrid. A shift is a core electron's binding energy, as XPS sees it, less its element's mean in the perfect cell. An initial-state shift has no hole, and is that of the depth of r²SCAN's 1s level, for the metals too. A shift with the hole comes from the cost in total energy of taking an electron from one atom's O 1s, In 3d, Ga 2p or Zn 2p shell and out of the cell, while the valence electrons relax, without spin, and the atoms and the other core electrons are held. That cost less the 1s level's depth is set against its mean over eight O, or two atoms of that metal, drawn at random from the perfect cell, and the difference is added to the initial-state shift. A defect's cell is aligned with the perfect one on the levels of the half of the atoms that lie furthest from the defect. The atoms described are any hydroxyl's O, the nearest metal to any H on metal and, where electrons are trapped, the nearby metal or pair of metals whose spheres gain most s electrons in r²SCAN. Beside an H, those must also match the metals that hold the electrons in our DFT code. If that leaves no O or no metal, the most changed one is added, which is that within 4 Å whose 1s level the defect moves most, up or down. In, Ga and Zn count as bonded to O within 2.65, 2.35 and 2.5 Å, and to H within 2.45, 2.2 and 2.25, and H to O within 1.3. An initial-state shift can have the wrong sign beside a defect: in our first 450 or so defects, r²SCAN's hole added 0.4 to 1.0 eV at a hydroxyl, and took 0.3 to 1.0 eV from a metal with trapped electrons, 0.2 ± 0.1 from a hydride's metal and 0.1 ± 0.2 from an O beside a vacancy. Beside a charged defect that was alone, with no free carriers, the shifts would be roughly 0.2 eV higher for each positive charge and lower for each negative one, which can be 100% of them, and that isn't added. The few drawn atoms leave the zero of the shifts with a hole unsure by about 0.04 eV, or 8% of a shift of 0.5 eV. In five defects' cells, a cutoff of 600 eV or four k-points moved r²SCAN's shifts by at most 0.01 eV, or 2% of their mean size. Between gases, such shifts were within about 5% of those of PySCF with all electrons, though each metal had only two or three gases. No larger cell was tried, and no second code has repeated a film. Against hydroxyls' measured O 1s shifts in eight crystalline hydroxides and oxyhydroxides, r²SCAN's were 14% (0.16 eV) off on average, mostly too small, which passes our bar of 25%. LAK's and HSE06's were 12% off. In amorphous InGaZnO₄, ZnGa₂O₄ and ZnAl₂O₄, seven separations of O 1s from a metal's line, less the same in that metal's own oxide, were 92% (0.23 eV) off in r²SCAN, which misses that bar, though the sources themselves scatter by 0.1 to 0.3 eV. The shifts of metal–metal bonds in GaSe and InSe had the right sign and were 33% too small, but are too few for a test. No shift at a vacancy or a hydride was checked."], "members": [{"member": "cell 1, site 145", "r²SCAN": 0.03}, {"member": "cell 2, site 85", "r²SCAN": 0.17}, {"member": "cell 3, site 142", "note": "Its form leaves a lasting rearrangement of the film. Its form relaxes to another structure in HSE06.", "r²SCAN": 0.1}, {"member": "cell 4, site 145", "r²SCAN": 0.07}, {"member": "cell 5, site 78", "r²SCAN": 0.03}, {"member": "cell 6, site 122", "r²SCAN": 0.01}, {"member": "cell 7, site 104", "r²SCAN": -0.14}, {"member": "cell 8, site 108", "r²SCAN": -0.04}]}, {"quantity": "the change from the perfect film in the number of the cell's O with an initial-state shift of over +0.8 eV at charge 0", "methods_and_checks": ["Plane-wave PAW DFT in VASP 6.6.1, with the potentials In_d, Ga_d_GW, Zn, O and H, at 450 eV, in a periodic amorphous cell of about 72 metal atoms, made self-consistent at the one k-point (¼, ¼, ¼). Each run begins with a rough one in PBEsol, which in a charged cell gives a BRMIX warning, as it starts from neutral atoms. Every run is a single point at a structure that r²SCAN relaxed in our DFT code, in a cell that a learned potential had quenched. A defect's structure is a minimum from a search about one site. It needn't be the lowest there, nor its charge the stable one. The cell has one defect for about 100 O, and a uniform background cancels any charge. Its O are matched to the perfect film's by the least movement, which also names any vacant site, and a distance from the defect is from the nearest of that site and its H. r²SCAN and LAK are meta-GGAs, and HSE06 is a screened hybrid. A shift is a core electron's binding energy, as XPS sees it, less its element's mean in the perfect cell. An initial-state shift has no hole, and is that of the depth of r²SCAN's 1s level, for the metals too. A shift with the hole comes from the cost in total energy of taking an electron from one atom's O 1s, In 3d, Ga 2p or Zn 2p shell and out of the cell, while the valence electrons relax, without spin, and the atoms and the other core electrons are held. That cost less the 1s level's depth is set against its mean over eight O, or two atoms of that metal, drawn at random from the perfect cell, and the difference is added to the initial-state shift. A defect's cell is aligned with the perfect one on the levels of the half of the atoms that lie furthest from the defect. The atoms described are any hydroxyl's O, the nearest metal to any H on metal and, where electrons are trapped, the nearby metal or pair of metals whose spheres gain most s electrons in r²SCAN. Beside an H, those must also match the metals that hold the electrons in our DFT code. If that leaves no O or no metal, the most changed one is added, which is that within 4 Å whose 1s level the defect moves most, up or down. In, Ga and Zn count as bonded to O within 2.65, 2.35 and 2.5 Å, and to H within 2.45, 2.2 and 2.25, and H to O within 1.3. An initial-state shift can have the wrong sign beside a defect: in our first 450 or so defects, r²SCAN's hole added 0.4 to 1.0 eV at a hydroxyl, and took 0.3 to 1.0 eV from a metal with trapped electrons, 0.2 ± 0.1 from a hydride's metal and 0.1 ± 0.2 from an O beside a vacancy. Beside a charged defect that was alone, with no free carriers, the shifts would be roughly 0.2 eV higher for each positive charge and lower for each negative one, which can be 100% of them, and that isn't added. The few drawn atoms leave the zero of the shifts with a hole unsure by about 0.04 eV, or 8% of a shift of 0.5 eV. In five defects' cells, a cutoff of 600 eV or four k-points moved r²SCAN's shifts by at most 0.01 eV, or 2% of their mean size. Between gases, such shifts were within about 5% of those of PySCF with all electrons, though each metal had only two or three gases. No larger cell was tried, and no second code has repeated a film. Against hydroxyls' measured O 1s shifts in eight crystalline hydroxides and oxyhydroxides, r²SCAN's were 14% (0.16 eV) off on average, mostly too small, which passes our bar of 25%. LAK's and HSE06's were 12% off. In amorphous InGaZnO₄, ZnGa₂O₄ and ZnAl₂O₄, seven separations of O 1s from a metal's line, less the same in that metal's own oxide, were 92% (0.23 eV) off in r²SCAN, which misses that bar, though the sources themselves scatter by 0.1 to 0.3 eV. The shifts of metal–metal bonds in GaSe and InSe had the right sign and were 33% too small, but are too few for a test. No shift at a vacancy or a hydride was checked."], "members": [{"member": "cell 1, site 145", "r²SCAN": 0.0}, {"member": "cell 2, site 85", "r²SCAN": 0.0}, {"member": "cell 3, site 142", "note": "Its form leaves a lasting rearrangement of the film. Its form relaxes to another structure in HSE06.", "r²SCAN": 1.0}, {"member": "cell 4, site 145", "r²SCAN": -1.0}, {"member": "cell 5, site 78", "r²SCAN": 0.0}, {"member": "cell 6, site 122", "r²SCAN": 0.0}, {"member": "cell 7, site 104", "r²SCAN": 0.0}, {"member": "cell 8, site 108", "r²SCAN": -1.0}]}, {"quantity": "the change from the perfect film in the mean initial-state shift of the O other than a hydroxyl's within 4 Å of the defect at charge +2, in eV", "methods_and_checks": ["Plane-wave PAW DFT in VASP 6.6.1, with the potentials In_d, Ga_d_GW, Zn, O and H, at 450 eV, in a periodic amorphous cell of about 72 metal atoms, made self-consistent at the one k-point (¼, ¼, ¼). Each run begins with a rough one in PBEsol, which in a charged cell gives a BRMIX warning, as it starts from neutral atoms. Every run is a single point at a structure that r²SCAN relaxed in our DFT code, in a cell that a learned potential had quenched. A defect's structure is a minimum from a search about one site. It needn't be the lowest there, nor its charge the stable one. The cell has one defect for about 100 O, and a uniform background cancels any charge. Its O are matched to the perfect film's by the least movement, which also names any vacant site, and a distance from the defect is from the nearest of that site and its H. r²SCAN and LAK are meta-GGAs, and HSE06 is a screened hybrid. A shift is a core electron's binding energy, as XPS sees it, less its element's mean in the perfect cell. An initial-state shift has no hole, and is that of the depth of r²SCAN's 1s level, for the metals too. A shift with the hole comes from the cost in total energy of taking an electron from one atom's O 1s, In 3d, Ga 2p or Zn 2p shell and out of the cell, while the valence electrons relax, without spin, and the atoms and the other core electrons are held. That cost less the 1s level's depth is set against its mean over eight O, or two atoms of that metal, drawn at random from the perfect cell, and the difference is added to the initial-state shift. A defect's cell is aligned with the perfect one on the levels of the half of the atoms that lie furthest from the defect. The atoms described are any hydroxyl's O, the nearest metal to any H on metal and, where electrons are trapped, the nearby metal or pair of metals whose spheres gain most s electrons in r²SCAN. Beside an H, those must also match the metals that hold the electrons in our DFT code. If that leaves no O or no metal, the most changed one is added, which is that within 4 Å whose 1s level the defect moves most, up or down. In, Ga and Zn count as bonded to O within 2.65, 2.35 and 2.5 Å, and to H within 2.45, 2.2 and 2.25, and H to O within 1.3. An initial-state shift can have the wrong sign beside a defect: in our first 450 or so defects, r²SCAN's hole added 0.4 to 1.0 eV at a hydroxyl, and took 0.3 to 1.0 eV from a metal with trapped electrons, 0.2 ± 0.1 from a hydride's metal and 0.1 ± 0.2 from an O beside a vacancy. Beside a charged defect that was alone, with no free carriers, the shifts would be roughly 0.2 eV higher for each positive charge and lower for each negative one, which can be 100% of them, and that isn't added. The few drawn atoms leave the zero of the shifts with a hole unsure by about 0.04 eV, or 8% of a shift of 0.5 eV. In five defects' cells, a cutoff of 600 eV or four k-points moved r²SCAN's shifts by at most 0.01 eV, or 2% of their mean size. Between gases, such shifts were within about 5% of those of PySCF with all electrons, though each metal had only two or three gases. No larger cell was tried, and no second code has repeated a film. Against hydroxyls' measured O 1s shifts in eight crystalline hydroxides and oxyhydroxides, r²SCAN's were 14% (0.16 eV) off on average, mostly too small, which passes our bar of 25%. LAK's and HSE06's were 12% off. In amorphous InGaZnO₄, ZnGa₂O₄ and ZnAl₂O₄, seven separations of O 1s from a metal's line, less the same in that metal's own oxide, were 92% (0.23 eV) off in r²SCAN, which misses that bar, though the sources themselves scatter by 0.1 to 0.3 eV. The shifts of metal–metal bonds in GaSe and InSe had the right sign and were 33% too small, but are too few for a test. No shift at a vacancy or a hydride was checked."], "members": [{"member": "cell 1, site 145", "r²SCAN": 0.11}, {"member": "cell 2, site 85", "note": "Its form leaves a lasting rearrangement of the film.", "r²SCAN": 0.19}, {"member": "cell 3, site 142", "r²SCAN": 0.21}, {"member": "cell 4, site 145", "r²SCAN": 0.33}, {"member": "cell 5, site 78", "r²SCAN": 0.18}, {"member": "cell 6, site 122", "r²SCAN": 0.06}, {"member": "cell 7, site 104", "r²SCAN": 0.34}, {"member": "cell 8, site 108", "r²SCAN": 0.14}]}, {"quantity": "the change from the perfect film in the number of the cell's O other than a hydroxyl's with an initial-state shift of over +0.8 eV at charge +2", "methods_and_checks": ["Plane-wave PAW DFT in VASP 6.6.1, with the potentials In_d, Ga_d_GW, Zn, O and H, at 450 eV, in a periodic amorphous cell of about 72 metal atoms, made self-consistent at the one k-point (¼, ¼, ¼). Each run begins with a rough one in PBEsol, which in a charged cell gives a BRMIX warning, as it starts from neutral atoms. Every run is a single point at a structure that r²SCAN relaxed in our DFT code, in a cell that a learned potential had quenched. A defect's structure is a minimum from a search about one site. It needn't be the lowest there, nor its charge the stable one. The cell has one defect for about 100 O, and a uniform background cancels any charge. Its O are matched to the perfect film's by the least movement, which also names any vacant site, and a distance from the defect is from the nearest of that site and its H. r²SCAN and LAK are meta-GGAs, and HSE06 is a screened hybrid. A shift is a core electron's binding energy, as XPS sees it, less its element's mean in the perfect cell. An initial-state shift has no hole, and is that of the depth of r²SCAN's 1s level, for the metals too. A shift with the hole comes from the cost in total energy of taking an electron from one atom's O 1s, In 3d, Ga 2p or Zn 2p shell and out of the cell, while the valence electrons relax, without spin, and the atoms and the other core electrons are held. That cost less the 1s level's depth is set against its mean over eight O, or two atoms of that metal, drawn at random from the perfect cell, and the difference is added to the initial-state shift. A defect's cell is aligned with the perfect one on the levels of the half of the atoms that lie furthest from the defect. The atoms described are any hydroxyl's O, the nearest metal to any H on metal and, where electrons are trapped, the nearby metal or pair of metals whose spheres gain most s electrons in r²SCAN. Beside an H, those must also match the metals that hold the electrons in our DFT code. If that leaves no O or no metal, the most changed one is added, which is that within 4 Å whose 1s level the defect moves most, up or down. In, Ga and Zn count as bonded to O within 2.65, 2.35 and 2.5 Å, and to H within 2.45, 2.2 and 2.25, and H to O within 1.3. An initial-state shift can have the wrong sign beside a defect: in our first 450 or so defects, r²SCAN's hole added 0.4 to 1.0 eV at a hydroxyl, and took 0.3 to 1.0 eV from a metal with trapped electrons, 0.2 ± 0.1 from a hydride's metal and 0.1 ± 0.2 from an O beside a vacancy. Beside a charged defect that was alone, with no free carriers, the shifts would be roughly 0.2 eV higher for each positive charge and lower for each negative one, which can be 100% of them, and that isn't added. The few drawn atoms leave the zero of the shifts with a hole unsure by about 0.04 eV, or 8% of a shift of 0.5 eV. In five defects' cells, a cutoff of 600 eV or four k-points moved r²SCAN's shifts by at most 0.01 eV, or 2% of their mean size. Between gases, such shifts were within about 5% of those of PySCF with all electrons, though each metal had only two or three gases. No larger cell was tried, and no second code has repeated a film. Against hydroxyls' measured O 1s shifts in eight crystalline hydroxides and oxyhydroxides, r²SCAN's were 14% (0.16 eV) off on average, mostly too small, which passes our bar of 25%. LAK's and HSE06's were 12% off. In amorphous InGaZnO₄, ZnGa₂O₄ and ZnAl₂O₄, seven separations of O 1s from a metal's line, less the same in that metal's own oxide, were 92% (0.23 eV) off in r²SCAN, which misses that bar, though the sources themselves scatter by 0.1 to 0.3 eV. The shifts of metal–metal bonds in GaSe and InSe had the right sign and were 33% too small, but are too few for a test. No shift at a vacancy or a hydride was checked."], "members": [{"member": "cell 1, site 145", "r²SCAN": 1.0}, {"member": "cell 2, site 85", "note": "Its form leaves a lasting rearrangement of the film.", "r²SCAN": 0.0}, {"member": "cell 3, site 142", "r²SCAN": 2.0}, {"member": "cell 4, site 145", "r²SCAN": 3.0}, {"member": "cell 5, site 78", "r²SCAN": 2.0}, {"member": "cell 6, site 122", "r²SCAN": -1.0}, {"member": "cell 7, site 104", "r²SCAN": 4.0}, {"member": "cell 8, site 108", "r²SCAN": 0.0}]}, {"quantity": "the Ga 2p shift of the nearest metal to an H on metal at charge 0, with the hole, in eV", "methods_and_checks": ["Plane-wave PAW DFT in VASP 6.6.1, with the potentials In_d, Ga_d_GW, Zn, O and H, at 450 eV, in a periodic amorphous cell of about 72 metal atoms, made self-consistent at the one k-point (¼, ¼, ¼). Each run begins with a rough one in PBEsol, which in a charged cell gives a BRMIX warning, as it starts from neutral atoms. Every run is a single point at a structure that r²SCAN relaxed in our DFT code, in a cell that a learned potential had quenched. A defect's structure is a minimum from a search about one site. It needn't be the lowest there, nor its charge the stable one. The cell has one defect for about 100 O, and a uniform background cancels any charge. Its O are matched to the perfect film's by the least movement, which also names any vacant site, and a distance from the defect is from the nearest of that site and its H. r²SCAN and LAK are meta-GGAs, and HSE06 is a screened hybrid. A shift is a core electron's binding energy, as XPS sees it, less its element's mean in the perfect cell. An initial-state shift has no hole, and is that of the depth of r²SCAN's 1s level, for the metals too. A shift with the hole comes from the cost in total energy of taking an electron from one atom's O 1s, In 3d, Ga 2p or Zn 2p shell and out of the cell, while the valence electrons relax, without spin, and the atoms and the other core electrons are held. That cost less the 1s level's depth is set against its mean over eight O, or two atoms of that metal, drawn at random from the perfect cell, and the difference is added to the initial-state shift. A defect's cell is aligned with the perfect one on the levels of the half of the atoms that lie furthest from the defect. The atoms described are any hydroxyl's O, the nearest metal to any H on metal and, where electrons are trapped, the nearby metal or pair of metals whose spheres gain most s electrons in r²SCAN. Beside an H, those must also match the metals that hold the electrons in our DFT code. If that leaves no O or no metal, the most changed one is added, which is that within 4 Å whose 1s level the defect moves most, up or down. In, Ga and Zn count as bonded to O within 2.65, 2.35 and 2.5 Å, and to H within 2.45, 2.2 and 2.25, and H to O within 1.3. An initial-state shift can have the wrong sign beside a defect: in our first 450 or so defects, r²SCAN's hole added 0.4 to 1.0 eV at a hydroxyl, and took 0.3 to 1.0 eV from a metal with trapped electrons, 0.2 ± 0.1 from a hydride's metal and 0.1 ± 0.2 from an O beside a vacancy. Beside a charged defect that was alone, with no free carriers, the shifts would be roughly 0.2 eV higher for each positive charge and lower for each negative one, which can be 100% of them, and that isn't added. The few drawn atoms leave the zero of the shifts with a hole unsure by about 0.04 eV, or 8% of a shift of 0.5 eV. In five defects' cells, a cutoff of 600 eV or four k-points moved r²SCAN's shifts by at most 0.01 eV, or 2% of their mean size. Between gases, such shifts were within about 5% of those of PySCF with all electrons, though each metal had only two or three gases. No larger cell was tried, and no second code has repeated a film. Against hydroxyls' measured O 1s shifts in eight crystalline hydroxides and oxyhydroxides, r²SCAN's were 14% (0.16 eV) off on average, mostly too small, which passes our bar of 25%. LAK's and HSE06's were 12% off. In amorphous InGaZnO₄, ZnGa₂O₄ and ZnAl₂O₄, seven separations of O 1s from a metal's line, less the same in that metal's own oxide, were 92% (0.23 eV) off in r²SCAN, which misses that bar, though the sources themselves scatter by 0.1 to 0.3 eV. The shifts of metal–metal bonds in GaSe and InSe had the right sign and were 33% too small, but are too few for a test. No shift at a vacancy or a hydride was checked."], "members": [{"member": "cell 1, site 145, Ga 39 (3 O and 1 H)", "r²SCAN": 0.0, "LAK": 0.0, "HSE06": 0.0}, {"member": "cell 1, site 145, Ga 43 (3 O and 1 H)", "r²SCAN": -0.19, "LAK": -0.16, "HSE06": -0.24}, {"member": "cell 2, site 85, Ga 14 (3 O and 1 H)", "r²SCAN": 0.28, "LAK": 0.29, "HSE06": 0.27}, {"member": "cell 3, site 142, Ga 28 (3 O and 1 H)", "note": "Its form leaves a lasting rearrangement of the film. Its form relaxes to another structure in HSE06.", "r²SCAN": -0.11, "LAK": -0.14, "HSE06": -0.14}, {"member": "cell 4, site 145, Ga 46 (4 O and 2 H)", "r²SCAN": 0.46, "LAK": 0.5, "HSE06": 0.5}, {"member": "cell 5, site 78, Ga 28 (3 O and 1 H)", "r²SCAN": 0.54, "LAK": 0.57, "HSE06": 0.55}, {"member": "cell 6, site 122, Ga 21 (4 O and 1 H)", "r²SCAN": -0.1, "LAK": -0.08, "HSE06": -0.09}, {"member": "cell 6, site 122, Ga 34 (3 O and 1 H)", "r²SCAN": 0.15, "LAK": 0.18, "HSE06": 0.19}, {"member": "cell 7, site 104, Ga 32 (3 O and 1 H)", "r²SCAN": -0.06, "LAK": -0.06, "HSE06": -0.05}, {"member": "cell 7, site 104, Ga 37 (4 O and 1 H)", "r²SCAN": -0.38, "LAK": -0.36, "HSE06": -0.42}], "agreement": {"margin": 0.05, "all methods": {"on_each_member's_sign": {"agree": 8, "disagree": 0, "too_close_to_tell": 2}, "on_each_pair's_order": {"agree": 39, "disagree": 0, "too_close_to_tell": 6}}, "LAK against r²SCAN": {"on_each_member's_sign": {"agree": 9, "disagree": 0, "too_close_to_tell": 1}, "on_each_pair's_order": {"agree": 41, "disagree": 0, "too_close_to_tell": 4}, "mean_difference": 0.015, "mean_absolute_difference_as_percent_of_the_mean_size": 9.3, "mean_absolute_difference_in_changes_between_members_as_percent_of_their_mean_size": 6.7}, "HSE06 against r²SCAN": {"on_each_member's_sign": {"agree": 8, "disagree": 0, "too_close_to_tell": 2}, "on_each_pair's_order": {"agree": 40, "disagree": 0, "too_close_to_tell": 5}, "mean_difference": -0.002, "mean_absolute_difference_as_percent_of_the_mean_size": 10.6, "mean_absolute_difference_in_changes_between_members_as_percent_of_their_mean_size": 10.5}}}, {"quantity": "the Ga 2p shift of the nearest metal to an H on metal at charge +2, with the hole, in eV", "methods_and_checks": ["Plane-wave PAW DFT in VASP 6.6.1, with the potentials In_d, Ga_d_GW, Zn, O and H, at 450 eV, in a periodic amorphous cell of about 72 metal atoms, made self-consistent at the one k-point (¼, ¼, ¼). Each run begins with a rough one in PBEsol, which in a charged cell gives a BRMIX warning, as it starts from neutral atoms. Every run is a single point at a structure that r²SCAN relaxed in our DFT code, in a cell that a learned potential had quenched. A defect's structure is a minimum from a search about one site. It needn't be the lowest there, nor its charge the stable one. The cell has one defect for about 100 O, and a uniform background cancels any charge. Its O are matched to the perfect film's by the least movement, which also names any vacant site, and a distance from the defect is from the nearest of that site and its H. r²SCAN and LAK are meta-GGAs, and HSE06 is a screened hybrid. A shift is a core electron's binding energy, as XPS sees it, less its element's mean in the perfect cell. An initial-state shift has no hole, and is that of the depth of r²SCAN's 1s level, for the metals too. A shift with the hole comes from the cost in total energy of taking an electron from one atom's O 1s, In 3d, Ga 2p or Zn 2p shell and out of the cell, while the valence electrons relax, without spin, and the atoms and the other core electrons are held. That cost less the 1s level's depth is set against its mean over eight O, or two atoms of that metal, drawn at random from the perfect cell, and the difference is added to the initial-state shift. A defect's cell is aligned with the perfect one on the levels of the half of the atoms that lie furthest from the defect. The atoms described are any hydroxyl's O, the nearest metal to any H on metal and, where electrons are trapped, the nearby metal or pair of metals whose spheres gain most s electrons in r²SCAN. Beside an H, those must also match the metals that hold the electrons in our DFT code. If that leaves no O or no metal, the most changed one is added, which is that within 4 Å whose 1s level the defect moves most, up or down. In, Ga and Zn count as bonded to O within 2.65, 2.35 and 2.5 Å, and to H within 2.45, 2.2 and 2.25, and H to O within 1.3. An initial-state shift can have the wrong sign beside a defect: in our first 450 or so defects, r²SCAN's hole added 0.4 to 1.0 eV at a hydroxyl, and took 0.3 to 1.0 eV from a metal with trapped electrons, 0.2 ± 0.1 from a hydride's metal and 0.1 ± 0.2 from an O beside a vacancy. Beside a charged defect that was alone, with no free carriers, the shifts would be roughly 0.2 eV higher for each positive charge and lower for each negative one, which can be 100% of them, and that isn't added. The few drawn atoms leave the zero of the shifts with a hole unsure by about 0.04 eV, or 8% of a shift of 0.5 eV. In five defects' cells, a cutoff of 600 eV or four k-points moved r²SCAN's shifts by at most 0.01 eV, or 2% of their mean size. Between gases, such shifts were within about 5% of those of PySCF with all electrons, though each metal had only two or three gases. No larger cell was tried, and no second code has repeated a film. Against hydroxyls' measured O 1s shifts in eight crystalline hydroxides and oxyhydroxides, r²SCAN's were 14% (0.16 eV) off on average, mostly too small, which passes our bar of 25%. LAK's and HSE06's were 12% off. In amorphous InGaZnO₄, ZnGa₂O₄ and ZnAl₂O₄, seven separations of O 1s from a metal's line, less the same in that metal's own oxide, were 92% (0.23 eV) off in r²SCAN, which misses that bar, though the sources themselves scatter by 0.1 to 0.3 eV. The shifts of metal–metal bonds in GaSe and InSe had the right sign and were 33% too small, but are too few for a test. No shift at a vacancy or a hydride was checked."], "members": [{"member": "cell 1, site 145, Ga 39 (3 O and 1 H)", "r²SCAN": -0.19, "LAK": -0.2, "HSE06": -0.21}, {"member": "cell 2, site 85, Ga 14 (3 O and 1 H)", "note": "Its form leaves a lasting rearrangement of the film.", "r²SCAN": 0.49, "LAK": 0.49, "HSE06": 0.5}, {"member": "cell 3, site 142, Ga 28 (3 O and 1 H)", "r²SCAN": -0.08, "LAK": -0.11, "HSE06": -0.09}, {"member": "cell 4, site 145, Ga 46 (4 O and 1 H)", "r²SCAN": 0.83, "LAK": 0.89, "HSE06": 0.9}, {"member": "cell 5, site 78, Ga 28 (3 O and 1 H)", "r²SCAN": 0.74, "LAK": 0.77, "HSE06": 0.79}, {"member": "cell 6, site 122, Ga 34 (3 O and 1 H)", "r²SCAN": 0.49, "LAK": 0.53, "HSE06": 0.54}, {"member": "cell 7, site 104, Ga 37 (3 O and 1 H)", "r²SCAN": 0.76, "LAK": 0.77, "HSE06": 0.8}], "agreement": {"margin": 0.05, "all methods": {"on_each_member's_sign": {"agree": 7, "disagree": 0}, "on_each_pair's_order": {"agree": 19, "disagree": 0, "too_close_to_tell": 2}}, "LAK against r²SCAN": {"on_each_member's_sign": {"agree": 7, "disagree": 0}, "on_each_pair's_order": {"agree": 19, "disagree": 0, "too_close_to_tell": 2}, "mean_difference": 0.0143, "mean_absolute_difference_as_percent_of_the_mean_size": 5.0, "mean_absolute_difference_in_changes_between_members_as_percent_of_their_mean_size": 8.0}, "HSE06 against r²SCAN": {"on_each_member's_sign": {"agree": 7, "disagree": 0}, "on_each_pair's_order": {"agree": 19, "disagree": 0, "too_close_to_tell": 2}, "mean_difference": 0.0271, "mean_absolute_difference_as_percent_of_the_mean_size": 7.0, "mean_absolute_difference_in_changes_between_members_as_percent_of_their_mean_size": 8.6}}}, {"quantity": "the O 1s shift of a hydroxyl's O at charge +2, with the hole, in eV", "methods_and_checks": ["Plane-wave PAW DFT in VASP 6.6.1, with the potentials In_d, Ga_d_GW, Zn, O and H, at 450 eV, in a periodic amorphous cell of about 72 metal atoms, made self-consistent at the one k-point (¼, ¼, ¼). Each run begins with a rough one in PBEsol, which in a charged cell gives a BRMIX warning, as it starts from neutral atoms. Every run is a single point at a structure that r²SCAN relaxed in our DFT code, in a cell that a learned potential had quenched. A defect's structure is a minimum from a search about one site. It needn't be the lowest there, nor its charge the stable one. The cell has one defect for about 100 O, and a uniform background cancels any charge. Its O are matched to the perfect film's by the least movement, which also names any vacant site, and a distance from the defect is from the nearest of that site and its H. r²SCAN and LAK are meta-GGAs, and HSE06 is a screened hybrid. A shift is a core electron's binding energy, as XPS sees it, less its element's mean in the perfect cell. An initial-state shift has no hole, and is that of the depth of r²SCAN's 1s level, for the metals too. A shift with the hole comes from the cost in total energy of taking an electron from one atom's O 1s, In 3d, Ga 2p or Zn 2p shell and out of the cell, while the valence electrons relax, without spin, and the atoms and the other core electrons are held. That cost less the 1s level's depth is set against its mean over eight O, or two atoms of that metal, drawn at random from the perfect cell, and the difference is added to the initial-state shift. A defect's cell is aligned with the perfect one on the levels of the half of the atoms that lie furthest from the defect. The atoms described are any hydroxyl's O, the nearest metal to any H on metal and, where electrons are trapped, the nearby metal or pair of metals whose spheres gain most s electrons in r²SCAN. Beside an H, those must also match the metals that hold the electrons in our DFT code. If that leaves no O or no metal, the most changed one is added, which is that within 4 Å whose 1s level the defect moves most, up or down. In, Ga and Zn count as bonded to O within 2.65, 2.35 and 2.5 Å, and to H within 2.45, 2.2 and 2.25, and H to O within 1.3. An initial-state shift can have the wrong sign beside a defect: in our first 450 or so defects, r²SCAN's hole added 0.4 to 1.0 eV at a hydroxyl, and took 0.3 to 1.0 eV from a metal with trapped electrons, 0.2 ± 0.1 from a hydride's metal and 0.1 ± 0.2 from an O beside a vacancy. Beside a charged defect that was alone, with no free carriers, the shifts would be roughly 0.2 eV higher for each positive charge and lower for each negative one, which can be 100% of them, and that isn't added. The few drawn atoms leave the zero of the shifts with a hole unsure by about 0.04 eV, or 8% of a shift of 0.5 eV. In five defects' cells, a cutoff of 600 eV or four k-points moved r²SCAN's shifts by at most 0.01 eV, or 2% of their mean size. Between gases, such shifts were within about 5% of those of PySCF with all electrons, though each metal had only two or three gases. No larger cell was tried, and no second code has repeated a film. Against hydroxyls' measured O 1s shifts in eight crystalline hydroxides and oxyhydroxides, r²SCAN's were 14% (0.16 eV) off on average, mostly too small, which passes our bar of 25%. LAK's and HSE06's were 12% off. In amorphous InGaZnO₄, ZnGa₂O₄ and ZnAl₂O₄, seven separations of O 1s from a metal's line, less the same in that metal's own oxide, were 92% (0.23 eV) off in r²SCAN, which misses that bar, though the sources themselves scatter by 0.1 to 0.3 eV. The shifts of metal–metal bonds in GaSe and InSe had the right sign and were 33% too small, but are too few for a test. No shift at a vacancy or a hydride was checked."], "members": [{"member": "cell 1, site 145, O 149 (InZn)", "r²SCAN": 1.03, "LAK": 1.17, "HSE06": 1.03}, {"member": "cell 2, site 85, O 101 (Ga2)", "note": "Its form leaves a lasting rearrangement of the film.", "r²SCAN": 1.08, "LAK": 1.21, "HSE06": 1.09}, {"member": "cell 3, site 142, O 125 (InGa2)", "r²SCAN": 2.32, "LAK": 2.46, "HSE06": 2.38}, {"member": "cell 4, site 145, O 113 (Ga2)", "r²SCAN": 1.47, "LAK": 1.6, "HSE06": 1.48}, {"member": "cell 5, site 78, O 135 (Ga2)", "r²SCAN": 2.11, "LAK": 2.26, "HSE06": 2.18}, {"member": "cell 6, site 122, O 112 (GaZn2)", "r²SCAN": 1.64, "LAK": 1.76, "HSE06": 1.66}, {"member": "cell 7, site 104, O 108 (GaZn)", "r²SCAN": 1.89, "LAK": 2.03, "HSE06": 1.92}, {"member": "cell 8, site 108, O 104 (GaZn)", "r²SCAN": 0.75, "LAK": 0.9, "HSE06": 0.76}], "agreement": {"margin": 0.05, "all methods": {"on_each_member's_sign": {"agree": 8, "disagree": 0}, "on_each_pair's_order": {"agree": 27, "disagree": 0, "too_close_to_tell": 1}}, "LAK against r²SCAN": {"on_each_member's_sign": {"agree": 8, "disagree": 0}, "on_each_pair's_order": {"agree": 27, "disagree": 0, "too_close_to_tell": 1}, "mean_difference": 0.138, "mean_absolute_difference_as_percent_of_the_mean_size": 9.0, "mean_absolute_difference_in_changes_between_members_as_percent_of_their_mean_size": 1.8}, "HSE06 against r²SCAN": {"on_each_member's_sign": {"agree": 8, "disagree": 0}, "on_each_pair's_order": {"agree": 27, "disagree": 0, "too_close_to_tell": 1}, "mean_difference": 0.0263, "mean_absolute_difference_as_percent_of_the_mean_size": 1.7, "mean_absolute_difference_in_changes_between_members_as_percent_of_their_mean_size": 4.3}}}, {"quantity": "the O 1s shift of the most changed O within 4 Å at charge 0, with the hole, in eV", "methods_and_checks": ["Plane-wave PAW DFT in VASP 6.6.1, with the potentials In_d, Ga_d_GW, Zn, O and H, at 450 eV, in a periodic amorphous cell of about 72 metal atoms, made self-consistent at the one k-point (¼, ¼, ¼). Each run begins with a rough one in PBEsol, which in a charged cell gives a BRMIX warning, as it starts from neutral atoms. Every run is a single point at a structure that r²SCAN relaxed in our DFT code, in a cell that a learned potential had quenched. A defect's structure is a minimum from a search about one site. It needn't be the lowest there, nor its charge the stable one. The cell has one defect for about 100 O, and a uniform background cancels any charge. Its O are matched to the perfect film's by the least movement, which also names any vacant site, and a distance from the defect is from the nearest of that site and its H. r²SCAN and LAK are meta-GGAs, and HSE06 is a screened hybrid. A shift is a core electron's binding energy, as XPS sees it, less its element's mean in the perfect cell. An initial-state shift has no hole, and is that of the depth of r²SCAN's 1s level, for the metals too. A shift with the hole comes from the cost in total energy of taking an electron from one atom's O 1s, In 3d, Ga 2p or Zn 2p shell and out of the cell, while the valence electrons relax, without spin, and the atoms and the other core electrons are held. That cost less the 1s level's depth is set against its mean over eight O, or two atoms of that metal, drawn at random from the perfect cell, and the difference is added to the initial-state shift. A defect's cell is aligned with the perfect one on the levels of the half of the atoms that lie furthest from the defect. The atoms described are any hydroxyl's O, the nearest metal to any H on metal and, where electrons are trapped, the nearby metal or pair of metals whose spheres gain most s electrons in r²SCAN. Beside an H, those must also match the metals that hold the electrons in our DFT code. If that leaves no O or no metal, the most changed one is added, which is that within 4 Å whose 1s level the defect moves most, up or down. In, Ga and Zn count as bonded to O within 2.65, 2.35 and 2.5 Å, and to H within 2.45, 2.2 and 2.25, and H to O within 1.3. An initial-state shift can have the wrong sign beside a defect: in our first 450 or so defects, r²SCAN's hole added 0.4 to 1.0 eV at a hydroxyl, and took 0.3 to 1.0 eV from a metal with trapped electrons, 0.2 ± 0.1 from a hydride's metal and 0.1 ± 0.2 from an O beside a vacancy. Beside a charged defect that was alone, with no free carriers, the shifts would be roughly 0.2 eV higher for each positive charge and lower for each negative one, which can be 100% of them, and that isn't added. The few drawn atoms leave the zero of the shifts with a hole unsure by about 0.04 eV, or 8% of a shift of 0.5 eV. In five defects' cells, a cutoff of 600 eV or four k-points moved r²SCAN's shifts by at most 0.01 eV, or 2% of their mean size. Between gases, such shifts were within about 5% of those of PySCF with all electrons, though each metal had only two or three gases. No larger cell was tried, and no second code has repeated a film. Against hydroxyls' measured O 1s shifts in eight crystalline hydroxides and oxyhydroxides, r²SCAN's were 14% (0.16 eV) off on average, mostly too small, which passes our bar of 25%. LAK's and HSE06's were 12% off. In amorphous InGaZnO₄, ZnGa₂O₄ and ZnAl₂O₄, seven separations of O 1s from a metal's line, less the same in that metal's own oxide, were 92% (0.23 eV) off in r²SCAN, which misses that bar, though the sources themselves scatter by 0.1 to 0.3 eV. The shifts of metal–metal bonds in GaSe and InSe had the right sign and were 33% too small, but are too few for a test. No shift at a vacancy or a hydride was checked."], "members": [{"member": "cell 1, site 145, O 86 (GaZn2)", "r²SCAN": -0.26, "LAK": -0.26, "HSE06": -0.29}, {"member": "cell 2, site 85, O 78 (InZn3)", "r²SCAN": -0.34, "LAK": -0.37, "HSE06": -0.37}, {"member": "cell 3, site 142, O 95 (InGaZn)", "note": "Its form leaves a lasting rearrangement of the film. Its form relaxes to another structure in HSE06.", "r²SCAN": -0.43, "LAK": -0.44, "HSE06": -0.43}, {"member": "cell 4, site 145, O 108 (InGa3)", "r²SCAN": 0.41, "LAK": 0.42, "HSE06": 0.42}, {"member": "cell 5, site 78, O 145 (InGaZn)", "r²SCAN": -0.09, "LAK": -0.07, "HSE06": -0.09}, {"member": "cell 6, site 122, O 137 (InGa2Zn)", "r²SCAN": -0.02, "LAK": -0.02, "HSE06": -0.04}, {"member": "cell 7, site 104, O 121 (Ga3)", "r²SCAN": -0.28, "LAK": -0.29, "HSE06": -0.29}, {"member": "cell 8, site 108, O 160 (GaZn2)", "r²SCAN": -1.13, "LAK": -1.16, "HSE06": -1.18}], "agreement": {"margin": 0.05, "all methods": {"on_each_member's_sign": {"agree": 7, "disagree": 0, "too_close_to_tell": 1}, "on_each_pair's_order": {"agree": 26, "disagree": 0, "too_close_to_tell": 2}}, "LAK against r²SCAN": {"on_each_member's_sign": {"agree": 7, "disagree": 0, "too_close_to_tell": 1}, "on_each_pair's_order": {"agree": 26, "disagree": 0, "too_close_to_tell": 2}, "mean_difference": -0.00625, "mean_absolute_difference_as_percent_of_the_mean_size": 3.7, "mean_absolute_difference_in_changes_between_members_as_percent_of_their_mean_size": 4.3}, "HSE06 against r²SCAN": {"on_each_member's_sign": {"agree": 7, "disagree": 0, "too_close_to_tell": 1}, "on_each_pair's_order": {"agree": 26, "disagree": 0, "too_close_to_tell": 2}, "mean_difference": -0.0162, "mean_absolute_difference_as_percent_of_the_mean_size": 5.1, "mean_absolute_difference_in_changes_between_members_as_percent_of_their_mean_size": 4.9}}}, {"quantity": "the Zn 2p shift of the nearest metal to an H on metal at charge 0, with the hole, in eV", "methods_and_checks": ["Plane-wave PAW DFT in VASP 6.6.1, with the potentials In_d, Ga_d_GW, Zn, O and H, at 450 eV, in a periodic amorphous cell of about 72 metal atoms, made self-consistent at the one k-point (¼, ¼, ¼). Each run begins with a rough one in PBEsol, which in a charged cell gives a BRMIX warning, as it starts from neutral atoms. Every run is a single point at a structure that r²SCAN relaxed in our DFT code, in a cell that a learned potential had quenched. A defect's structure is a minimum from a search about one site. It needn't be the lowest there, nor its charge the stable one. The cell has one defect for about 100 O, and a uniform background cancels any charge. Its O are matched to the perfect film's by the least movement, which also names any vacant site, and a distance from the defect is from the nearest of that site and its H. r²SCAN and LAK are meta-GGAs, and HSE06 is a screened hybrid. A shift is a core electron's binding energy, as XPS sees it, less its element's mean in the perfect cell. An initial-state shift has no hole, and is that of the depth of r²SCAN's 1s level, for the metals too. A shift with the hole comes from the cost in total energy of taking an electron from one atom's O 1s, In 3d, Ga 2p or Zn 2p shell and out of the cell, while the valence electrons relax, without spin, and the atoms and the other core electrons are held. That cost less the 1s level's depth is set against its mean over eight O, or two atoms of that metal, drawn at random from the perfect cell, and the difference is added to the initial-state shift. A defect's cell is aligned with the perfect one on the levels of the half of the atoms that lie furthest from the defect. The atoms described are any hydroxyl's O, the nearest metal to any H on metal and, where electrons are trapped, the nearby metal or pair of metals whose spheres gain most s electrons in r²SCAN. Beside an H, those must also match the metals that hold the electrons in our DFT code. If that leaves no O or no metal, the most changed one is added, which is that within 4 Å whose 1s level the defect moves most, up or down. In, Ga and Zn count as bonded to O within 2.65, 2.35 and 2.5 Å, and to H within 2.45, 2.2 and 2.25, and H to O within 1.3. An initial-state shift can have the wrong sign beside a defect: in our first 450 or so defects, r²SCAN's hole added 0.4 to 1.0 eV at a hydroxyl, and took 0.3 to 1.0 eV from a metal with trapped electrons, 0.2 ± 0.1 from a hydride's metal and 0.1 ± 0.2 from an O beside a vacancy. Beside a charged defect that was alone, with no free carriers, the shifts would be roughly 0.2 eV higher for each positive charge and lower for each negative one, which can be 100% of them, and that isn't added. The few drawn atoms leave the zero of the shifts with a hole unsure by about 0.04 eV, or 8% of a shift of 0.5 eV. In five defects' cells, a cutoff of 600 eV or four k-points moved r²SCAN's shifts by at most 0.01 eV, or 2% of their mean size. Between gases, such shifts were within about 5% of those of PySCF with all electrons, though each metal had only two or three gases. No larger cell was tried, and no second code has repeated a film. Against hydroxyls' measured O 1s shifts in eight crystalline hydroxides and oxyhydroxides, r²SCAN's were 14% (0.16 eV) off on average, mostly too small, which passes our bar of 25%. LAK's and HSE06's were 12% off. In amorphous InGaZnO₄, ZnGa₂O₄ and ZnAl₂O₄, seven separations of O 1s from a metal's line, less the same in that metal's own oxide, were 92% (0.23 eV) off in r²SCAN, which misses that bar, though the sources themselves scatter by 0.1 to 0.3 eV. The shifts of metal–metal bonds in GaSe and InSe had the right sign and were 33% too small, but are too few for a test. No shift at a vacancy or a hydride was checked."], "members": [{"member": "cell 2, site 85, Zn 69 (3 O and 1 H)", "r²SCAN": 0.23, "LAK": 0.19, "HSE06": 0.22}, {"member": "cell 5, site 78, Zn 61 (3 O and 2 H)", "r²SCAN": -0.03, "LAK": -0.12, "HSE06": -0.04}, {"member": "cell 8, site 108, Zn 60 (3 O and 1 H)", "r²SCAN": 0.68, "LAK": 0.68, "HSE06": 0.67}, {"member": "cell 8, site 108, Zn 71 (3 O and 1 H)", "r²SCAN": 0.23, "LAK": 0.18, "HSE06": 0.21}], "agreement": {"margin": 0.05, "all methods": {"on_each_member's_sign": {"agree": 3, "disagree": 0, "too_close_to_tell": 1}, "on_each_pair's_order": {"agree": 5, "disagree": 0, "too_close_to_tell": 1}}, "LAK against r²SCAN": {"on_each_member's_sign": {"agree": 3, "disagree": 0, "too_close_to_tell": 1}, "on_each_pair's_order": {"agree": 5, "disagree": 0, "too_close_to_tell": 1}, "mean_difference": -0.045, "mean_absolute_difference_as_percent_of_the_mean_size": 15.4, "mean_absolute_difference_in_changes_between_members_as_percent_of_their_mean_size": 13.1}, "HSE06 against r²SCAN": {"on_each_member's_sign": {"agree": 3, "disagree": 0, "too_close_to_tell": 1}, "on_each_pair's_order": {"agree": 5, "disagree": 0, "too_close_to_tell": 1}, "mean_difference": -0.0125, "mean_absolute_difference_as_percent_of_the_mean_size": 4.3, "mean_absolute_difference_in_changes_between_members_as_percent_of_their_mean_size": 1.4}}}, {"quantity": "the In 3d shift of the nearest metal to an H on metal at charge 0, with the hole, in eV", "methods_and_checks": ["Plane-wave PAW DFT in VASP 6.6.1, with the potentials In_d, Ga_d_GW, Zn, O and H, at 450 eV, in a periodic amorphous cell of about 72 metal atoms, made self-consistent at the one k-point (¼, ¼, ¼). Each run begins with a rough one in PBEsol, which in a charged cell gives a BRMIX warning, as it starts from neutral atoms. Every run is a single point at a structure that r²SCAN relaxed in our DFT code, in a cell that a learned potential had quenched. A defect's structure is a minimum from a search about one site. It needn't be the lowest there, nor its charge the stable one. The cell has one defect for about 100 O, and a uniform background cancels any charge. Its O are matched to the perfect film's by the least movement, which also names any vacant site, and a distance from the defect is from the nearest of that site and its H. r²SCAN and LAK are meta-GGAs, and HSE06 is a screened hybrid. A shift is a core electron's binding energy, as XPS sees it, less its element's mean in the perfect cell. An initial-state shift has no hole, and is that of the depth of r²SCAN's 1s level, for the metals too. A shift with the hole comes from the cost in total energy of taking an electron from one atom's O 1s, In 3d, Ga 2p or Zn 2p shell and out of the cell, while the valence electrons relax, without spin, and the atoms and the other core electrons are held. That cost less the 1s level's depth is set against its mean over eight O, or two atoms of that metal, drawn at random from the perfect cell, and the difference is added to the initial-state shift. A defect's cell is aligned with the perfect one on the levels of the half of the atoms that lie furthest from the defect. The atoms described are any hydroxyl's O, the nearest metal to any H on metal and, where electrons are trapped, the nearby metal or pair of metals whose spheres gain most s electrons in r²SCAN. Beside an H, those must also match the metals that hold the electrons in our DFT code. If that leaves no O or no metal, the most changed one is added, which is that within 4 Å whose 1s level the defect moves most, up or down. In, Ga and Zn count as bonded to O within 2.65, 2.35 and 2.5 Å, and to H within 2.45, 2.2 and 2.25, and H to O within 1.3. An initial-state shift can have the wrong sign beside a defect: in our first 450 or so defects, r²SCAN's hole added 0.4 to 1.0 eV at a hydroxyl, and took 0.3 to 1.0 eV from a metal with trapped electrons, 0.2 ± 0.1 from a hydride's metal and 0.1 ± 0.2 from an O beside a vacancy. Beside a charged defect that was alone, with no free carriers, the shifts would be roughly 0.2 eV higher for each positive charge and lower for each negative one, which can be 100% of them, and that isn't added. The few drawn atoms leave the zero of the shifts with a hole unsure by about 0.04 eV, or 8% of a shift of 0.5 eV. In five defects' cells, a cutoff of 600 eV or four k-points moved r²SCAN's shifts by at most 0.01 eV, or 2% of their mean size. Between gases, such shifts were within about 5% of those of PySCF with all electrons, though each metal had only two or three gases. No larger cell was tried, and no second code has repeated a film. Against hydroxyls' measured O 1s shifts in eight crystalline hydroxides and oxyhydroxides, r²SCAN's were 14% (0.16 eV) off on average, mostly too small, which passes our bar of 25%. LAK's and HSE06's were 12% off. In amorphous InGaZnO₄, ZnGa₂O₄ and ZnAl₂O₄, seven separations of O 1s from a metal's line, less the same in that metal's own oxide, were 92% (0.23 eV) off in r²SCAN, which misses that bar, though the sources themselves scatter by 0.1 to 0.3 eV. The shifts of metal–metal bonds in GaSe and InSe had the right sign and were 33% too small, but are too few for a test. No shift at a vacancy or a hydride was checked."], "members": [{"member": "cell 3, site 142, In 9 (3 O and 2 H)", "note": "Its form leaves a lasting rearrangement of the film. Its form relaxes to another structure in HSE06.", "r²SCAN": 0.24, "LAK": 0.22, "HSE06": 0.31}, {"member": "cell 4, site 145, In 1 (4 O and 1 H)", "r²SCAN": 0.22, "LAK": 0.25, "HSE06": 0.22}], "agreement": {"margin": 0.05, "all methods": {"on_each_member's_sign": {"agree": 2, "disagree": 0}, "on_each_pair's_order": {"agree": 0, "disagree": 0, "too_close_to_tell": 1}}, "LAK against r²SCAN": {"on_each_member's_sign": {"agree": 2, "disagree": 0}, "on_each_pair's_order": {"agree": 0, "disagree": 0, "too_close_to_tell": 1}, "mean_difference": 0.005, "mean_absolute_difference_as_percent_of_the_mean_size": 10.9, "mean_absolute_difference_in_changes_between_members_as_percent_of_their_mean_size": null}, "HSE06 against r²SCAN": {"on_each_member's_sign": {"agree": 2, "disagree": 0}, "on_each_pair's_order": {"agree": 0, "disagree": 0, "too_close_to_tell": 1}, "mean_difference": 0.035, "mean_absolute_difference_as_percent_of_the_mean_size": 15.2, "mean_absolute_difference_in_changes_between_members_as_percent_of_their_mean_size": null}}}]}